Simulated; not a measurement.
{"formula": "SrCuScSe2S", "space_group": "Cmcm", "property": "point defect", "of": {"defect": "F on Se's site"}, "method": {"name": "r²SCAN supercell at one k-point, searched from several starting structures in PBEsol, corrected for its size, and set against HSE06's band edges", "program": "VASP 6.6.1, with our DFT code for the band edges and the permittivity, and pydefect 0.10.1 for the correction"}, "notes": ["Charges from +1 to −1 were calculated, in a supercell of 60 atoms whose images lie 9.9 Å apart. There, at one mean-value k-point, away from Γ, VASP relaxed eleven defect structures with PBEsol, and then, with r²SCAN, the best at each charge that the defect held. A relaxation stops, often at its first step in the second functional, once it is predicted to gain under 4 meV more in the first or 8 meV in the second, and that gain is counted. One that runs out of steps may have up to 50 meV left. The size correction (after Kumagai and Oba) uses a static permittivity of 14 to 21 by axis.", "F₂ is taken as no richer than at 1000 K and 1 bar, and all else is at 0 K.", "Only the nearest neighbours are listed, so longer bonds may be left out.", "The remaining notes are on the crystal's structure and ground state.", "r²SCAN puts Cu's and Ag's filled d levels too high, so such a compound's gap is typically 0.6 to 1.1 eV too narrow, and can close."], "values": {"host_band_gap_eV": 1.62, "stable_charges": [1, 0], "transition_levels": [{"charges": "+1/0", "above_valence_band_eV": 1.59, "below_conduction_band_eV": 0.03, "kind": "shallow donor"}], "formation_energy_with_fermi_level_at_valence_band_top_eV": {"+1": 0.68, "0": 2.27, "-1": 4.59}, "formation_energy_with_fermi_level_in_mid_gap_eV": 1.49, "growth_for_these_energies": {"favours_the_defect": "most", "chemical_potentials_from_elements_at_0_K_eV": {"F": -4.48, "Se": -0.9}, "in_equilibrium_with": ["elemental Cu", "solid SrSe from the Materials Project", "solid Sr₂ScF₇ from the Materials Project", "solid SrSc₂S₄ from the Materials Project", "solid SrSc₂Se₄ (structure by analogy)"]}}, "structure": {"cell": {"a": 3.935, "b": 13.292, "c": 9.914}, "sites": [["Sr", "4c", 0, 0.2606, 0.25], ["Cu", "4c", 0, 0.5253, 0.25], ["Sc", "4a", 0, 0, 0], ["Se", "8f", 0, 0.3635, 0.5564], ["S", "4c", 0, 0.9319, 0.25]], "relaxed_in": "r²SCAN", "starting_structure": "a calculated one from the Open Quantum Materials Database"}, "ground_state": {"method": "r²SCAN", "program": "our DFT code", "energy_above_hull_meV_per_atom": 0, "magnetic_order": "none"}, "notes_on_the_results": {"notes": ["Aligned by the mean electrostatic potential, HSE06's valence-band top lies 0.49 eV below r²SCAN's, and its conduction-band bottom 0.15 eV above r²SCAN's, whose gap is 0.98 eV with the supercell's settings. Unless it is said below, a deep level stays put while those edges move, so its depth changes by that edge's shift.", "The level (+1/0) is shallow: no deeper state of its electron was found by a search that began in PBEsol, and a hydrogen-like model with a calculated band mass of 0.64 free-electron masses binds it by roughly 0.028 eV. No negative state was found to be stable in the gap (though the crossing (+1/−1) lies only 0.34 eV inside the conduction band).", "At a charge of +1, it has 2 Sc at 2.17 Å, where Se had 1 Cu at 2.42 Å, 2 Sc at 2.73 Å and 3 Sr at 3.21 to 3.33 Å (of which 3 Sr are now 3.67 to 3.92 Å away and 1 Cu is now 2.83 Å away), and lies 0.8 Å off the site.", "At a charge of −1 it or the atoms near it can rearrange, but the best such structure that was found misses being stable by 0.70 eV where it comes nearest: it has 3 Sr at 2.33 to 2.37 Å, where Se had 1 Cu at 2.42 Å, 2 Sc at 2.73 Å and 3 Sr at 3.21 to 3.33 Å (of which 1 Cu is now 2.88 Å away and 2 Sc are now 4.13 Å away), and lies 1.5 Å off the site, and one Sr atom has moved 1.5 Å towards the defect's site.", "At a charge of −1 the extra electrons spread widely from each of the search's usual starting structures that settled in PBEsol, whose conduction band lies too low. So four distorted starting structures were relaxed again at a k-point where that band lies 0.35 eV higher. The lowest structure that kept those electrons localised was relaxed in r²SCAN at the usual k-point, and kept them there too."], "on_the_method": {"known_error": "Twenty donors' levels were 0.15 eV from measured ones on average, but the seven deeper than 0.1 eV were 0.4 off and the worst 1.4; formation energies were 0.5 eV off for Schottky and Frenkel pairs, nearly all in halides, and a like calculation of neutral oxygen vacancies was 0.8 eV off."}}, "run_times": {"this_property": ["Our DFT code, r²SCAN single point (12 atoms, 48 k-points): 14 s on 4 vCPUs (Intel Xeon).", "Our DFT code, HSE06 single point with band energies (12 atoms, 81 k-points, bands at 1 k-point): 94 s on 16 vCPUs (AMD EPYC).", "Our DFT code, r²SCAN single point with band energies (12 atoms, 96 k-points, bands at 4 k-points): 33 s on 4 vCPUs (Intel Xeon).", "Our DFT code, r²SCAN DFPT Γ-point phonons, permittivity and Born charges with their ground state (12 atoms, 96 k-points, further k-points of its own for the field's response): 53 s on 16 vCPUs (AMD EPYC).", "pydefect, finite-size charge corrections, 11 runs: 2 to 3 s each on 4 vCPUs (AMD EPYC), summing to 28 s.", "Its runs, timed or not, include those on the perfect crystal, and any on an element, but not those behind its hull of competing phases."]}}